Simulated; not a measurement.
{"formula": "Ti2RhAu", "space_group": "P4/mmm", "property": "plasma frequency and Fermi velocity", "method": {"name": "r²SCAN", "program": "The DFT code and BoltzTraP2 26.3.1", "known_error": "In our tests on 28 metals, its plasma frequencies missed the measured ones by 13% in the median and were mostly too high, most of all in the magnets Fe and FeSn, at 1.7 and 2.6 times the measured."}, "notes": ["BoltzTraP2 interpolated the bands from 1020 irreducible k-points. The sums over the Fermi surface are at 300 K, without spin–orbit coupling. The plasma frequency is Drude's, unscreened. All electrons are taken to have one mean free path λ, which isn't calculated. Correlations that make electrons heavier are left out.", "These are the figures of the magnetic order that is given, and can change much with that order.", "The remaining notes are on the crystal's structure and ground state.", "r²SCAN can give a metal moments that are too large, or that the real one lacks, and can choose the wrong order."], "values": {"plasma_frequency_eV": 3.87, "rms_fermi_velocity_1e5_m_per_s": 3.43, "resistivity_times_mean_free_path_1e-16_ohm_m2": 12.7, "lowest_plasma_frequency_eV": 2.84, "highest_plasma_frequency_eV": 4.3, "resistivity_times_mean_free_path_along_best_axis_1e-16_ohm_m2": 10.5, "resistivity_times_mean_free_path_along_worst_axis_1e-16_ohm_m2": 22.0}, "structure": {"cell": {"a": 2.934, "c": 7.358}, "sites": [["Ti", "2g", 0, 0, 0.2313], ["Rh", "1c", 0.5, 0.5, 0], ["Au", "1d", 0.5, 0.5, 0.5]], "relaxed_in": "r²SCAN", "starting_structure": "a calculated one from the Alexandria database"}, "ground_state": {"method": "r²SCAN", "program": "dft", "energy_above_hull_meV_per_atom": 48, "magnetic_order": "antiferromagnetic"}, "notes_on_the_results": {"notes": ["The plasma frequency is 4.30 eV in the ab plane and 2.84 along c, with a root mean square of 3.87. On their own k-mesh, these sums have 0.77 states per eV and atom at the Fermi level.", "The resistivity times λ is 10.5 × 10⁻¹⁶ Ω m² in the ab plane and 22.0 along c, with a harmonic mean of 12.7."]}, "run_times": {"this_property": ["r²SCAN single point with band energies, 8 runs (8 atoms, 1,734 k-points, spin-polarised): from 20 s (bands at 77 k-points) to 34 s (bands at 320 k-points) on 16 vCPUs (AMD EPYC), summing to 3.9 min.", "BoltzTraP2, band interpolation and Boltzmann transport, 4 runs (8 atoms, 20 bands): from 8 s (77 irreducible k-points) to 17 s (1,020 irreducible k-points) on 4 vCPUs (AMD EPYC), summing to 50 s.", "Together these used 66 vCPU-minutes."]}}